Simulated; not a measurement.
{"step": "Rh(EtCp)* → Rh(cyclo[C(CHCH3)CHCHCHCH])* + H*", "abbreviations": {"EtCp": "ethylcyclopentadienyl, C7H9"}, "face": "Rh(111)", "about": "Part of a network of reactions for the thermal atomic layer deposition of Rh on itself. The slab was cut from the crystal at rev-vdW-DF2's lattice (a = 3.811 Å), and is 6.6 Å thick, with its lowest 50% of atoms held. In rev-vdW-DF2's tests of this slab with Cl, CO and an adatom, a finer k-mesh than the energies' moved an energy of adsorption by up to 0.01 eV (0.6%), a wider cell (where the site was the same) by 0.04 eV (2.1%), and more held layers by 0.06 eV (3.0%), where the percentages are of those energies' mean size. The clean slab has no moment in rev-vdW-DF2, but r²SCAN+rVV10 has a magnetic state that is 3 meV an atom lower, which isn't used.", "method": "Plane-wave PAW DFT in our DFT code. rev-vdW-DF2 made the structures and vibrations, from starts that learned potentials proposed, and r²SCAN+rVV10, optB88-vdW and RPBE are single points on those structures. optB88-vdW is close kin to rev-vdW-DF2, so their agreement shows little, and RPBE has no dispersion, so it binds large fragments too weakly. A star marks what is adsorbed. Each fragment is alone in its cell on a clean face, where a film that grows is crowded and rough. Energies are electronic, with no zero-point energy unless they say so. The slab is Rh64, with its lowest 32 atoms held, in a cell of 1.01 nm² by 25 Å, with a dipole correction. Its k-mesh is 2×2 shifted for structures and 3×3 shifted for energies, which are extrapolated from a Gaussian smearing of 0.2 eV. Each energy had a search for lower electronic states. rev-vdW-DF2's also tested for a magnet, and the other methods have spin only where it found one. Wavenumbers are with the slab held still, so by the reduced mass the stretch of a bond to one of its atoms is too low, by up to about half where that atom is much the lighter. Reactants and products are each at their lowest found, and apart, from runs that aren't among those timed here. Atoms count as bonded within 1.22 times the sum of their covalent radii plus 0.1 Å, and hollows of different stacking aren't told apart.", "search": "The learned potential PET-MAD began 18 scans and 40 guesses with the bonds half made, and refined the lowest, which it also tried at 24 other places. Another learned potential climbed from 32 copies of the lowest tops. DFT tried 2 of the lowest paths, and a lower one may exist. Moves between sites and conformers are taken to be faster than the step. One calculator jumped between all these structures, which is the likely cause of any warning on its trajectory's energy.", "known_errors": ["Against 15 barriers of small molecules on Ru, Rh, Ir and NiAl, derived from measurements (three are those of functionals that match molecular beams, one of them RPBE), the mean absolute error was 0.41 eV (46% of the mean size) in rev-vdW-DF2, 0.50 (55%) in r²SCAN+rVV10, 0.35 (39%) in optB88-vdW and 0.16 (18%) in RPBE. On average rev-vdW-DF2 put the 7 from the gas 0.56 eV (77%) too low, the 5 splittings on the surface 0.29 eV (31%) too low and the 3 recombinations 0.28 eV (22%) too high. In rev-vdW-DF2, 29 differences between them of over 0.2 eV (0.87 on average) were 58% off, and 86% had the right sign. So rev-vdW-DF2 missed our pass mark (0.2 eV and 25%, with differences under 50% off and 85% right in sign). RPBE met it. Trends between faces are barely tested. No measured case had a halogen, a precursor or a large ligand, or was on Mo or a silicide.", "In all 26 whole reactions that were checked against tabulated enthalpies (of metal halides, carbonyls and RuO₄), all four methods put the way from the gaseous precursor to the film too far uphill, by a mean 1.6 to 1.9 eV a molecule (47% to 57% of the mean size). Their spread doesn't show this error, and how it's shared among the steps is unknown.", "A random 162 steps were searched again on PET-MAD alone, about three times as hard and from another seed. In rev-vdW-DF2 its top was over 0.1 eV lower (about 14% of a typical barrier) in 24, and that much higher in 11. Only 10 of the lower ones were converged saddles that lead to the products, and those were at most 0.5 eV lower.", "As a test of the program alone, VASP made r²SCAN+rVV10 single points on the same structures for 1099 steps of smaller fragments without spin. Its barriers differed from our DFT code's by a mean 0.004 eV (0.6% of their mean size), and by at most 0.03."], "outcome": "The top is a saddle that was converged on DFT's forces, with a negative curvature along its mode. DFT relaxations from its two sides gave the structures before and after it. Those could stop at 0.05 eV/Å, so either may be a shelf and no true minimum.", "top_above_the_reactants_eV": {"rev-vdW-DF2": 0.82, "r²SCAN+rVV10": 0.79, "optB88-vdW": 0.92, "RPBE": 1.18, "range": "0.39 eV, 42% of their mean size (0.13 eV without RPBE)"}, "reaction_energy_eV": {"rev-vdW-DF2": -0.28, "r²SCAN+rVV10": -0.47, "optB88-vdW": -0.08, "RPBE": 0.58, "range": "1.05 eV, 298% of their mean size (0.39 eV without RPBE)", "signs": "differ, but only by RPBE's"}, "rates": {"about": "By transition-state theory, at kT/h over the highest in free energy of the top and the two sides, with no tunnelling, diffusion or count of equivalent paths. Where two fragments meet, a constant is per site, and is to be multiplied by both coverages. The adsorbate's atoms vibrate harmonically on a rigid slab, with imaginary modes and those under 50 cm⁻¹ raised to that, which understates the entropy of what is loosely bound.", "°C": [200, 300, 400], "forward": {"rev-vdW-DF2_zero_point_change_to_the_top_eV": -0.18, "rev-vdW-DF2_prefactor_over_the_top_at_300_°C_per_s": "1.8e+12", "log10_rate_constant_per_s": {"rev-vdW-DF2": [5.4, 6.6, 7.5], "r²SCAN+rVV10": [5.7, 6.9, 7.7], "optB88-vdW": [4.3, 5.7, 6.8], "RPBE": [1.5, 3.4, 4.8], "range": [4.2, 3.5, 2.9], "range_without_RPBE": [1.4, 1.2, 0.9]}}, "backward": {"rev-vdW-DF2_zero_point_change_to_the_top_eV": 0.04, "rev-vdW-DF2_prefactor_over_the_top_at_300_°C_per_s": "8.9e+13", "log10_rate_constant_per_s": {"rev-vdW-DF2": [1.8, 4.0, 5.5], "r²SCAN+rVV10": [0.1, 2.6, 4.3], "optB88-vdW": [2.8, 4.8, 6.2], "RPBE": [7.1, 8.3, 9.2], "range": [7.0, 5.7, 4.9], "range_without_RPBE": [2.7, 2.2, 1.9]}}}, "in_rev-vdW-DF2": {"apart": {"Rh(EtCp)*": "Rh to 3 Rh", "Rh(cyclo[C(CHCH3)CHCHCHCH])*": "Rh to 3 Rh; C to 1 Rh (×5)", "H*": "H to 3 Rh"}, "along_the_path": {"before": {"eV_against_the_top_on_the_structures_mesh": -0.74, "parting_C6–H8_Å": 1.1, "bonded": "Rh to 3 Rh"}, "top": {"eV_against_the_top_on_the_structures_mesh": 0.0, "parting_C6–H8_Å": 1.57, "bonded": "Rh to 3 Rh; C to 1 Rh; H to 1 Rh"}, "after": {"eV_against_the_top_on_the_structures_mesh": -0.48, "parting_C6–H8_Å": 2.49, "bonded": "Rh to 3 Rh; C to 1 Rh; H to 3 Rh"}}, "at_the_top": {"bonds_to_the_slab_Å": {"Rh1–Rh(s)": [2.51, 2.53, 2.54], "C6–Rh(s)": [2.35], "H8–Rh(s)": [1.66]}, "own_bonds_Å": {"C2–C6": 1.53, "Rh1–C9": 2.18, "C6–C9": 1.48, "Rh1–C10": 2.19, "C9–C10": 1.45, "Rh1–C12": 2.24, "C10–C12": 1.43, "Rh1–C14": 2.23, "C12–C14": 1.43, "Rh1–C16": 2.18, "C9–C16": 1.45, "C14–C16": 1.43}, "bader_charge_e": 0.19, "bader_charges_e": {"Rh1": 0.24, "C2": 0.03, "C6": -0.07, "C9": -0.05, "C10": -0.08, "C12": -0.07, "C14": -0.08, "C16": -0.08}, "work_function_eV": {"clean": 5.43, "with_it": 4.19}, "d_band_centre_of_the_bonded_atoms_when_clean_eV": -1.77, "largest_move_of_a_slab_atom_Å": 0.18, "wavenumbers_cm-1": "924i 57 60 64 75 136 156 180 199 232 265 311 320 421 462 524 534 628 642 778 794 803 852 871 872 894 964 1009 1017 1032 1039 1067 1182 1223 1272 1320 1343 1353 1382 1418 1421 1433 1677 2907 2950 2964 2996 3130 3132 3144 3155", "structure_Å": "Rh1 0.00 0.00 1.94; C2 3.10 2.98 3.24; H3 3.44 2.74 4.26; H4 2.29 3.72 3.30; H5 3.95 3.45 2.70; C6 2.67 1.70 2.53; H7 3.53 1.02 2.42; H8 2.02 2.54 1.37; C9 1.53 0.99 3.14; C10 0.23 1.55 3.48; H11 -0.07 2.58 3.31; C12 -0.58 0.51 4.04; H13 -1.60 0.62 4.38; C14 0.19 -0.70 4.05; H15 -0.15 -1.67 4.41; C16 1.48 -0.41 3.50; H17 2.29 -1.12 3.35; Rh(s) -1.48 -0.79 0.04; Rh(s) -0.10 1.63 0.00; Rh(s) 1.36 -0.82 -0.01; Rh(s) 2.65 1.58 0.18"}}, "run_times": ["a search for a fragment's poses with the learned potential PET-MAD (81 atoms): 461 s on 16 vCPUs (AMD EPYC).", "a search for a step's saddles with the learned potential PET-MAD (81 atoms): 447 s on 16 vCPUs (AMD EPYC).", "rev-vdW-DF2 search for a saddle and its ends in our DFT code, with the learned potential PET-MAD choosing the steps (81 atoms): 1,018 s on 16 vCPUs (Intel Xeon).", "rev-vdW-DF2 relaxation of a slab in our DFT code (64 atoms): 27 s on 16 vCPUs (AMD EPYC).", "rev-vdW-DF2 single point on a slab in our DFT code, with a search for lower electronic states, 3 runs (64 to 81 atoms): 18 to 1,241 s each on 16 vCPUs (AMD EPYC, Intel Xeon).", "r²SCAN+rVV10 single point on a slab in our DFT code, with a search for lower electronic states, 2 runs (64 to 81 atoms): 101 to 156 s each on 16 vCPUs (AMD EPYC).", "optB88-vdW single point on a slab in our DFT code, with a search for lower electronic states, 2 runs (64 to 81 atoms): 40 to 79 s each on 16 vCPUs (AMD EPYC).", "RPBE single point on a slab in our DFT code, with a search for lower electronic states, 2 runs (64 to 81 atoms): 29 to 68 s each on 16 vCPUs (AMD EPYC).", "searches for saddles and their ends with a learned potential, and not DFT (81 atoms): 7 s on one shared H100.", "rev-vdW-DF2 force constants of an adsorbate by finite differences in our DFT code, 3 runs (81 atoms): 1,056 to 1,230 s each on 16 vCPUs (AMD EPYC, Intel Xeon)."]}